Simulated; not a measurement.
{"formula": "MnGa2Te3S", "space_group": "P1", "property": "altermagnetism and spin splitting", "method": {"name": "r²SCAN+rVV10", "program": "dft", "known_error": "Its classing of a given order agreed with a second analysis for all 137 antiferromagnets in our tests, so it is as sure as the calculated order and structure."}, "notes": ["In the calculated order, spins are opposed in all of the Mn–Mn pairs at 5.89 Å and in none at 6.00 Å. The real crystal's pattern can be another.", "The values leave out spin–orbit coupling.", "The remaining notes are on the crystal's structure and ground state.", "Without a U, the gap in r²SCAN+rVV10 of a compound with moments on an open d shell can be several times too narrow.", "With spin–orbit coupling a gap in r²SCAN+rVV10 is usually too narrow, so it needn't be nearer the real one than the gap without.", "r²SCAN+rVV10 can choose the wrong magnetic order, or give one to a crystal that really has none."], "values": {"is_altermagnet": false, "largest_spin_moment_within_a_sphere_μB": 4.17}, "structure": {"cell": {"a": 5.889, "b": 5.998, "c": 6.994, "alpha": 115.04, "beta": 113.26, "gamma": 91.16}, "sites": [["Mn", "1a", 0, 0, 0], ["Ga", "1a", 0.2291, 0.6946, 0.4673], ["Ga", "1a", 0.4544, 0.4567, 0.9861], ["Te", "1a", 0.0678, 0.5585, 0.7092], ["Te", "1a", 0.5944, 0.1013, 0.7083], ["Te", "1a", 0.8393, 0.8489, 0.2527], ["S", "1a", 0.3506, 0.3619, 0.2344]], "relaxed_in": "r²SCAN+rVV10", "starting_structure": "a calculated one from the Open Quantum Materials Database"}, "ground_state": {"method": "r²SCAN+rVV10", "program": "dft", "energy_above_hull_meV_per_atom": 51, "magnetic_order": "antiferromagnetic"}, "notes_on_the_results": {"notes": ["It isn't an altermagnet, since a translation takes one spin's atoms to the other's, which makes the two spins' bands the same at every k-point. None of the orders that were searched is one."]}}